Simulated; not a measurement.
{"formula": "SrAu2S2", "space_group": "I4_1/amd", "property": "point defect", "of": {"defect": "La on Sr's site"}, "method": {"name": "HSE06 supercell at one k-point, with the atoms held where r²SCAN+rVV10 left them after a search in PBEsol, and corrected for its size", "program": "VASP 6.6.1, with our DFT code for the band gap and the permittivities, and pydefect 0.10.1 for the correction"}, "notes": ["Charges from +1 to −3 were calculated, in a supercell of 50 atoms whose images lie 11.6 Å apart. There, at one mean-value k-point, away from Γ, VASP relaxed 20 defect structures with PBEsol, and then, with r²SCAN+rVV10, the best at each charge that the defect held. A relaxation stops, often at its first step in the second functional, once it is predicted to gain under 4 meV more in the first or 8 meV in the second, and that gain is counted. One that runs out of steps may have up to 50 meV left. The size correction (after Kumagai and Oba) uses a static permittivity of 10.6 to 13.2 by axis.", "This La has its usual valence at a charge of +1, so at −1 the last electrons may be trapped on the host's atoms beside it. Only the nearest neighbours are listed, so longer bonds may be left out.", "The remaining notes are on the crystal's structure and ground state.", "The gap in r²SCAN+rVV10 is typically 20 to 30% too narrow, by our tests.", "With spin–orbit coupling a gap in r²SCAN+rVV10 is usually too narrow, so it needn't be nearer the real one than the gap without."], "caution": "Some of these results are doubtful; see the notes after them.", "values": {"host_band_gap_eV": 2.43, "stable_charges": [1, -1], "further_charges_may_be_stable": true, "transition_levels": [{"charges": "+1/-1", "above_valence_band_eV": 2.39, "below_conduction_band_eV": 0.04}]}, "structure": {"origin_choice": 2, "cell": {"a": 6.139, "c": 12.59}, "sites": [["Sr", "4a", 0, 0.75, 0.125], ["Au", "8d", 0, 0, 0.5], ["S", "8e", 0, 0.25, 0.1123]], "relaxed_in": "r²SCAN+rVV10", "starting_structure": "a calculated one, made by putting other elements into a structure from the Materials Project or the Crystallography Open Database and relaxing it with the learned potential PET-OMat"}, "ground_state": {"method": "r²SCAN+rVV10", "program": "our DFT code", "energy_above_hull_meV_per_atom": 6, "magnetic_order": "none"}, "notes_on_the_results": {"notes": ["VASP then ran HSE06 on six of the defect's structures and on the perfect cell, with the atoms held. Those are the states that were stable in r²SCAN or might become so, with any other spin that lay lowest in PBEsol but that neither of the two could hold, and the hybrid hasn't tested any other charge. The valence-band top is the perfect cell's highest level, moved by r²SCAN's step from its k-point to the true top, and the gap of 2.4 eV is HSE06's by our DFT code. These values leave out spin–orbit coupling, which narrows the ground state's gap by 0.19 eV.", "As the Fermi level rises through the gap, the defect's charge goes from +1 to −1. (+1/−1) lies 2.39 eV above the valence-band top and 0.04 eV below the conduction-band bottom. It takes more than one electron at once, but there the charge 0 lies 0.02 eV higher by a hydrogen-like estimate, so near that a negative U isn't shown.", "Counting from the valence-band top, the study from r²SCAN+rVV10's energies, in the same gap, has (+1/−1) at 2.23 eV; (−1/−3) at 2.30 eV.", "At a charge of +1, it has 6 S at 2.93 to 3.00 Å, where Sr had 6 S at 2.99 to 3.07 Å. At a charge of −1, it has 6 S at 2.85 to 3.32 Å and 2 Au at 3.01 to 3.32 Å, where Sr had 6 S at 2.99 to 3.07 Å, and lies 0.5 Å off the site, and one Au atom has moved 1.0 Å off its site.", "At a charge of −3 at least one starting structure didn't settle, or rearranged the whole cell, and is left out. Where La has a partly filled d or f shell, its levels are less sure, since its structures and spins come from semilocal functionals, and a hybrid too can misplace such a shell.", "The level (+1/−1) lies so near the conduction-band bottom that the charge −1 may not be stable. HSE06 often makes so wide a gap too narrow, by a few tenths of an eV or, in the widest, by over 2 eV, so levels may lie further from one edge or both than is given, and one just inside the true gap may be missed."], "on_the_method": {"known_error": "Twenty donors' levels were 0.13 eV from measured ones on average, but the eight deeper than 0.1 eV were 0.3 off and the worst 1.2."}}, "run_times": {"this_property": ["Our DFT code, r²SCAN single point, 2 runs (10 atoms): 11 s (36 k-points) and 11 s (144 k-points) on 4 vCPUs (AMD EPYC).", "Our DFT code, r²SCAN single point with band energies, 2 runs (10 atoms, 36 k-points): 9 s (bands at 19 k-points) and 16 s (bands at 49 k-points) on 4 vCPUs (AMD EPYC).", "Our DFT code, HSE06 single point with band energies (10 atoms, 75 k-points, bands at 2 k-points): 58 s on 16 vCPUs (AMD EPYC).", "Our DFT code, r²SCAN single point with band energies (10 atoms, 75 k-points, bands at 4 k-points): 7 s on 4 vCPUs (AMD EPYC).", "Our DFT code, r²SCAN DFPT Γ-point phonons, permittivity and Born charges with their ground state (10 atoms, 75 k-points, further k-points of its own for the field's response): 44 s on 16 vCPUs (AMD EPYC).", "pydefect, finite-size charge corrections, 29 runs: 2 to 4 s each on 4 vCPUs, summing to 66 s.", "Its runs, timed or not, include those on the perfect crystal, and the semilocal search for the defect's structures."]}}